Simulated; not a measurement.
{"formula": "Ti4Ga5Sn", "space_group": "P4/m", "property": "optical response and colour of a metal", "method": {"name": "r²SCAN", "program": "dft", "known_error": "In our tests on 21 metals, its reflectance near 633 nm missed the measured one by 4 percentage points in the median, but by 19 to 28 in copper, TiN and AuAl₂, and in an earlier test by 38 in VN."}, "notes": ["The spectrum is that of independent particles, without local fields or spin–orbit coupling. The free electrons' damping isn't calculated, but taken as 0.1 eV. The transitions between bands are smeared by 0.1 eV, and their lifetimes, which would smooth peaks and dips, are left out.", "A reflectance is a flat surface's at normal incidence, and the colour is that of its mirror reflection in daylight. They and ε are means over polarisations. The film is free-standing and has that mean ε, and the sunlight is AM1.5G. The sphere is far smaller than the wavelength, and a value for a range is a mean over photon energy.", "The lowest plasmon is taken as the first energy at which ε₁ rises through zero with an ε₂ under 2, or under 5 if that zero is sharp. The strongest peak of energy loss can lie far higher. Over 8 eV ε₁ often grazes zero, so the plasmon can be many eV wide, and another zero could have counted. Its energy hasn't been tested against measurement."], "values": {"unscreened_plasma_energy_of_free_electrons_eV": 3.07, "least_unscreened_plasma_energy_over_polarisations_eV": 2.6, "polarisation_of_plasmon_and_onset": "across c", "lowest_plasmon_eV": 16.03, "interband_onset_eV": null, "reflectance_percent": {"450 nm": 49, "550 nm": 50, "633 nm": 50, "650 nm": 51}, "permittivity_at_633_nm": {"ε1": 3.8, "ε2": 19}, "interband_ε2": {"0.5 eV": 83, "0.75 eV": 38, "1 eV": 27, "1.25 eV": 29, "1.5 eV": 25, "2 eV": 18, "3 eV": 15, "5 eV": 19}, "colour_CIELAB": {"L*": 76, "a*": -1, "b*": 1, "C*": 1}, "sunlight_absorbed_by_an_opaque_piece_percent": 45, "daylight_through_a_10_nm_film_percent": 23, "width_of_hyperbolic_range_eV": 0.0, "absorption_of_a_small_sphere_in_water_um2_per_um3": {"400 to 700 nm": 13, "700 to 1350 nm": 5.2}, "mean_interband_ε2_from_800_to_2500_nm": 36}, "structure": {"cell": {"a": 6.362, "c": 4.01}, "sites": [["Ti", "4j", 0.1895, 0.3661, 0], ["Ga", "1a", 0, 0, 0], ["Ga", "4k", 0.0953, 0.6863, 0.5], ["Sn", "1d", 0.5, 0.5, 0.5]], "relaxed_in": "r²SCAN", "starting_structure": "a calculated one, made by putting other elements into a structure from the Materials Project or the Crystallography Open Database and relaxing it with the learned potential PET-OMat"}, "ground_state": {"method": "r²SCAN", "program": "dft", "energy_above_hull_meV_per_atom": 33, "magnetic_order": "none"}, "notes_on_the_results": {"notes": ["The free electrons' plasma energy is 3.07 eV (3.3 across c and 2.6 along c). The plasmon is given for light polarised across c, where the crystal conducts best. That polarisation's ε₁ first rises through zero at 1.02 eV, but with an ε₂ of 27 that is too damped to count as a plasmon. The lowest zero that is sharp, or has little loss, is the plasmon at 16.03 eV.", "Up to 8 eV, the mean ε₂ of the transitions between bands has a local peak of 19 at 5.0 eV. For light polarised across c, the ε₂ of the transitions between bands is already over 1 at 0.3 eV, the lowest energy that is looked at, so no onset is given. A clear window, in which it stays under 1 just above the plasmon, is looked for only where the plasmon lies under 5 eV.", "At 633 nm, depending on the polarisation, it reflects 51% across c and 46% along c, a contrast of 5 points.", "The absorption of a small sphere of it in water has no strong, clear peak between 0.5 and 5 eV, but rises to 29 μm² per μm³ by 5 eV. The sphere's plasmon needs ε₁ near −3.5 and a small ε₂.", "From 4.94 eV to 5.34 eV, ε₁ is negative for one polarisation and positive for another, and that is the widest of several such stretches. But to count as hyperbolic it has to be larger in size than ε₂ in both, and no such range is 0.05 eV wide. Within that stretch it comes nearest at 5.24 eV, where ε is −7.1 + 18i across c and 1.7 + 15i along c."]}, "run_times": {"this_property": ["r²SCAN single point with independent-particle optics (10 atoms, 350 k-points, 175-point k-mesh for the optics, 134 bands, k·p interpolation between the k-points): 69 s on 4 vCPUs (AMD EPYC)."]}}